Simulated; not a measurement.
{"formula": "Zr3InN", "space_group": "P-1", "property": "Bader charges", "method": {"name": "r²SCAN, with Bader's analysis of the density", "program": "our DFT code", "known_error": "In our tests on over 100 crystals, our DFT code's and VASP's mean charges of an element differed by 0.01 e in the median, and by about 0.3 e at most, in perchlorates, where our DFT code's match a calculation with all the electrons."}, "notes": ["Sites are numbered by element in the order of the structure's list, and are given only where an element's atoms differ by 0.05 e or more.", "A Bader charge is not an oxidation state: in a salt it's usually smaller, and in an alloy it also counts how the atoms share the space.", "Our own script averages the atoms' charges, and gives any maximum of the density on a bond between two like atoms of a non-metal or metalloid to those atoms.", "Electrons between the atoms, as in an electride, count as an atom's unless the density has a maximum there.", "The remaining notes are on the crystal's structure and ground state.", "r²SCAN can give a metal moments that are too large, or that the real one lacks, and can choose the wrong order."], "caution": "The crystal's structure or ground state is in some doubt; see the notes after the results.", "structure": {"cell": {"a": 3.246, "b": 7.362, "c": 7.973, "alpha": 84.99, "beta": 90.31, "gamma": 79.09}, "sites": [["Zr", "1a", 0, 0, 0], ["Zr", "1h", 0.5, 0.5, 0.5], ["Zr", "2i", 0.1259, 0.2765, 0.2508], ["Zr", "2i", 0.201, 0.113, 0.6259], ["In", "2i", 0.4865, 0.3574, 0.8789], ["N", "2i", 0.3317, 0.813, 0.5626]], "relaxed_in": "r²SCAN", "starting_structure": "a calculated one from the Alexandria database"}, "values": {"mean_charges_e": {"Zr": 1.02, "In": -1.09, "N": -1.96}, "charges_of_unlike_sites_e": {"Zr1": 0.41, "Zr2": 0.84, "Zr3": 1.01, "Zr4": 1.41}, "mean_basin_volumes_Å3": {"Zr": 17.7, "In": 27.8, "N": 12.3}}, "ground_state": {"method": "r²SCAN", "program": "our DFT code", "energy_above_hull_meV_per_atom": 103, "magnetic_order": "ferromagnetic", "kind_of_order_is_decided_in_this_method": false}, "notes_on_the_results": {"notes": ["The remaining notes are on the crystal's structure and ground state.", "The crystal lies 103 meV per atom above another structure of this formula, one built by analogy with a form of Zr₃AlN, in space group Cmcm.", "The magnetic order is undecided, since the lowest states are too close to rank with confidence."]}, "run_times": {"this_property": ["Our DFT code, r²SCAN single point with Bader charges (10 atoms, 540 k-points, spin-polarised): 2.6 min on 16 vCPUs (Intel Xeon)."]}}